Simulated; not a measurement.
{"formula": "AuCl3", "space_group": "P2_1/c", "property": "relaxed structure and ground state", "method": {"name": "r²SCAN", "program": "VASP 6.6.1", "in_general": "The crystal is relaxed with density functional theory in VASP, a plane-wave PAW code, using r²SCAN, a meta-GGA functional, with spin. DFT starts from a learned potential's guess (PET-MAD or PET-OMat) where that lies near the starting structure, and from the starting structure too where the guess goes far. A few collinear magnetic orders are tried wherever a moment survives, and the relaxation keeps the starting symmetry unless such an order lowers it. All this is at 0 K, for perfectly ordered crystals, without zero-point energy, spin–orbit coupling, a Hubbard U or long-range dispersion forces. VASP gives the energies, forces and stresses, and our own optimiser moves the atoms and the cell, with the stress corrected for the finite cutoff."}, "values": {"volume_Å3_per_atom": 27.95, "density_g_per_cm3": 4.51, "formation_energy_eV_per_atom": -0.407, "cohesive_energy_eV_per_atom": 2.21, "band_gap_eV": 1.48, "least_direct_gap_eV": 1.56, "magnetic_order": "none"}, "structure": {"cell": {"a": 6.677, "b": 11.155, "c": 6.563, "beta": 113.83}, "sites": [["Au", "4e", 0.042, 0.0866, 0.233], ["Cl", "4e", 0.1813, 0.6593, 0.112], ["Cl", "4e", 0.2565, 0.0045, 0.0579], ["Cl", "4e", 0.3373, 0.1688, 0.5072]], "relaxed_in": "r²SCAN", "starting_structure": "a measured one from the Crystallography Open Database", "before_relaxation": {"space_group": "P2_1/c", "cell": {"a": 6.57, "b": 11.04, "c": 6.44, "beta": 113.3}, "sites": [["Au", "4e", 0.0415, 0.0868, 0.2337], ["Cl", "4e", 0.18, 0.662, 0.105], ["Cl", "4e", 0.258, 0.003, 0.059], ["Cl", "4e", 0.335, 0.169, 0.509]]}}, "measured": ["Measured at an unlisted temperature: a = 6.570 Å, b = 11.040 Å, c = 6.440 Å and β = 113.30° (Clark et al., Acta Crystallographica, 1958; COD 2310075). The relaxed volume is 4.2% larger. In the measured cell, the relaxed fractional coordinates put every atom within 0.06 Å of its measured place."], "notes_on_the_results": {"notes": ["Relaxed AuCl₃: space group P2_1/c, 16 atoms in the primitive cell, 27.95 Å³ per atom, 4.51 g/cm³", "Neighbours: Au has 4 Cl at 2.26 to 2.36 Å [AuCl₄ square, angles 85 to 92°]. Cl1 has 1 Au at 2.27 Å. Cl2 has 2 Au at 2.35 and 2.36 Å (95° apart). Cl3 has 1 Au at 2.26 Å. The shortest Au–Au distance is 3.47 Å.", "The strongest bonds, judged by their lengths, form separate Au₂Cl₆ groups, and the shortest contact between those is Au–Cl at 3.56 Å.", "DFT ends in this structure both from the starting structure and from a learned potential's guess.", "Formation energy: −0.407 eV per atom, from fcc Au (space group Fm-3m) and Cl₂ molecules.", "Cohesive energy: 2.21 eV per atom, from free atoms. The elements' own are Au 3.39, Cl 1.28. These all leave out spin–orbit coupling, which usually lowers a free atom's energy more than a bound one's, and so would probably lower the crystal's cohesive energy by up to about 0.03 eV per atom.", "Magnetism: no moments survive from a start with parallel spins.", "Band gap (r²SCAN): 1.48 eV, indirect, from the zone-boundary point k = (0.5, 0, 0) to a point near k = (0.58, 0, −0.42). The least direct gap is 1.56 eV, at a point near k = (0.58, 0, −0.25). Here k is in the reciprocal axes of the conventional cell."]}, "run_times": {"this_calculation": ["VASP, r²SCAN single point, 2 runs (16 atoms, 12 k-points, spin-polarised, light settings): 10 to 15 min each on 4 vCPUs (AMD EPYC).", "The learned potential PET-OMat, finite-difference Hessian to precondition DFT's relaxation, 3 runs (16 atoms): 10 to 12 s each on 4 vCPUs (AMD EPYC), summing to 33 s.", "VASP, r²SCAN relaxation, 3 runs (16 atoms): from 3.4 min (8 k-points, 4 steps) to 13 min (12 k-points, 10 steps) on 16 vCPUs (AMD EPYC), summing to 23 min.", "VASP, r²SCAN single point with band energies (16 atoms, 20 k-points, bands at 124 k-points): 10 min on 16 vCPUs (AMD EPYC).", "Together these used 11 vCPU-hours."]}}